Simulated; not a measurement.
{"formula": "BaPbMnSe3", "space_group": "Cmcm", "property": "magnetic ordering temperature, exchange couplings and magnons", "method": {"name": "r²SCAN linear response, with a classical Monte Carlo", "program": "The DFT code and UppASD 6.0.2", "known_error": "On insulators it came within a fifth of the measured ordering temperature for 10 of 16 in our first test, but within a quarter for only 3 of 11 in a second, where it gave 0.5 to 5 times the measured one."}, "notes": ["The spins are turned slightly, with all the electrons free to relax, and the energy is mapped on E = −Σ J e·e over pairs of unit vectors, so a positive J favours parallel spins.", "The magnons are from linear spin-wave theory without anisotropy.", "The response is on a k-mesh of 36 points, with 252 empty bands and a smearing of 0.05 eV.", "The Curie–Weiss temperature is much rougher than an ordering temperature, and can have the wrong sign where couplings compete.", "A coupling's neighbours are the number of such pairs that an atom of its first site has, on average.", "With the same couplings, quantum spins S would have mean-field and Curie–Weiss temperatures (S + 1)/S times as large as these classical ones.", "For Cr, Mn, Fe and Ni, r²SCAN's couplings are about 1.1 to 1.7 times too strong (judging by Alaei et al., arXiv:2504.15764). Classical spins order too low, which partly hides that in the temperature.", "The values leave out spin–orbit coupling.", "The remaining notes are on the crystal's structure and ground state.", "Without spin–orbit coupling, the gap in r²SCAN+rVV10 of a compound of Pb, Bi or Po can be far wider than the real one, as it is in PbTe and Bi₂Te₃.", "With spin–orbit coupling a gap in r²SCAN+rVV10 is usually too narrow, so it needn't be nearer the real one than the gap without.", "r²SCAN+rVV10 can choose the wrong magnetic order, or give one to a crystal that really has none."], "caution": "Some of these results are doubtful; see the notes after them.", "values": {"neel_temperature_K": null, "mean_field_temperature_K": 136, "curie_weiss_temperature_K": -169, "model_keeps_the_order": true, "magnon_bandwidth_meV": 16, "fastest_magnon_speed_km_per_s": 10, "slowest_magnon_speed_km_per_s": 0.36, "mean_spins_with_what_they_induce_μB": {"Mn": 4.94}, "chief_couplings": [{"pair": "Mn–Mn", "distance_Å": 4.32, "neighbours": 2, "spins": "opposed", "J_meV": -16.7}, {"pair": "Mn–Mn", "distance_Å": 5.79, "neighbours": 2, "spins": "parallel", "J_meV": -1.3}, {"pair": "Mn–Mn", "distance_Å": 7.23, "neighbours": 4, "spins": "opposed", "J_meV": -1.2}, {"pair": "Mn–Mn", "distance_Å": 7.41, "neighbours": 4, "spins": "half opposed", "J_meV": -0.41}]}, "structure": {"cell": {"a": 4.316, "b": 14.176, "c": 11.43}, "sites": [["Ba", "4c", 0, 0.2528, 0.25], ["Pb", "4a", 0, 0, 0], ["Mn", "4c", 0, 0.5337, 0.25], ["Se", "4c", 0, 0.9307, 0.25], ["Se", "8f", 0, 0.358, 0.5761]], "relaxed_in": "r²SCAN+rVV10", "starting_structure": "a calculated one from the Open Quantum Materials Database"}, "ground_state": {"method": "r²SCAN+rVV10", "program": "dft", "energy_above_hull_meV_per_atom": 54, "magnetic_order": "antiferromagnetic"}, "notes_on_the_results": {"notes": ["In this calculation it is an insulator.", "All of one atom's couplings add up to: Mn +35.3 meV. In such a sum each counts as positive where it favours this order. The model fades them out between 7 and 14 Å, and each sum is of the faded ones, though the chief couplings are given whole. In the model, parallel spins lie 40 meV per spin above this order, with the structure held.", "This order isn't quite stable in the model, but cooling it in UppASD finds nothing that is lower by a thousandth of its energy.", "In a classical Monte Carlo (UppASD) it orders at 27 K, against 136 K in mean field. In one direction the order has next to no stiffness, so the Monte Carlo's figure depends much on the shape of the sample that was simulated, and isn't given as a value.", "The remaining notes are on the crystal's structure and ground state.", "The ground state's band edges weren't searched for again with spin–orbit coupling, so its gap with that may be too wide."]}, "run_times": {"this_property": ["r²SCAN single point (24 atoms, 24 k-points, spin-polarised, light settings): 13 s on 16 vCPUs (Intel Xeon).", "r²SCAN single point with exchange couplings (24 atoms, 36 k-points, spin-polarised): 9.1 min on 16 vCPUs (Intel Xeon).", "UppASD, classical Heisenberg Monte Carlo temperature scan with the model's ground state and spin waves (4 spins and 124 couplings per cell, supercells of some thousands of spins): 77 s on 16 vCPUs (AMD EPYC).", "Together these used 2.8 vCPU-hours."]}}